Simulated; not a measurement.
{"formula": "Ca2Ge3O8", "space_group": "C2/m", "property": "point defect", "of": {"defect": "Ge vacancy", "site": ["Ge", "4h", 0, 0.2642, 0.5]}, "method": {"name": "r²SCAN supercell at one k-point, searched from several starting structures in PBEsol, corrected for its size, and set against HSE06's band edges", "program": "VASP 6.6.1, with our DFT code for the band edges and the permittivity, and pydefect 0.10.1 for the correction", "known_error": "This sort of defect wasn't checked systematically, but donors' levels deeper than 0.1 eV were 0.4 eV from measured ones on average, and anion vacancies' 0.6 eV, and localised holes were up to 0.8 eV too deep; formation energies were 0.5 eV off for Schottky and Frenkel pairs, nearly all in halides, and a like calculation of neutral oxygen vacancies was 0.8 eV off."}, "notes": ["At a charge of −2 or above, the vacancy's holes can bond the anions around it in many ways. So further starting structures brought those anions together, or moved one towards the empty site. The most promising new structures, if any, were also relaxed in r²SCAN, and count where it finds them clearly lower. A still lower one isn't ruled out.", "The remaining notes are on the crystal's structure and ground state.", "The gap in r²SCAN is typically 20 to 30% too narrow, by our tests."], "caution": "Some of these results are doubtful; see the notes after them.", "structure": {"cell": {"a": 11.143, "b": 5.88, "c": 4.92, "beta": 110.17}, "sites": [["Ca", "4i", 0.2771, 0, 0.8354], ["Ge", "2a", 0, 0, 0], ["Ge", "4h", 0, 0.2642, 0.5], ["O", "4i", 0.0972, 0, 0.4031], ["O", "4i", 0.3948, 0, 0.5387], ["O", "8j", 0.0983, 0.2205, 0.8899]], "relaxed_in": "r²SCAN", "starting_structure": "a calculated one from the Open Quantum Materials Database"}, "values": {"host_band_gap_eV": 5.06, "stable_charges": null, "transition_levels": [{"charges": "+2/+1", "above_valence_band_eV": 0.53, "below_conduction_band_eV": 4.53}, {"charges": "+1/0", "above_valence_band_eV": 1.52, "below_conduction_band_eV": 3.54}, {"charges": "0/-1", "above_valence_band_eV": 1.88, "below_conduction_band_eV": 3.18}, {"charges": "-1/-2", "above_valence_band_eV": null, "below_conduction_band_eV": null}, {"charges": "-2/-3", "above_valence_band_eV": null, "below_conduction_band_eV": null}, {"charges": "-3/-4", "above_valence_band_eV": 3.37, "below_conduction_band_eV": 1.69, "kind": "hole localised at the defect"}], "formation_energy_with_fermi_level_at_valence_band_top_eV": {"+2": 4.11, "+1": 4.64, "0": 6.15, "-1": 8.03, "-2": null, "-3": 12.72, "-4": 16.09}, "formation_energy_with_fermi_level_in_mid_gap_eV": null, "growth_for_these_energies": {"favours_the_defect": "most", "chemical_potentials_from_elements_at_0_K_eV": {"Ge": -3.4}, "in_equilibrium_with": ["the phases into which the crystal would decompose, in its place", "O₂ gas at 1000 K and 1 bar", "solid CaGe₂O₅ from the Materials Project", "solid CaGeO₃ from the Materials Project"]}, "opposite_growth": {"chemical_potentials_from_elements_at_0_K_eV": {"Ge": 0.0}, "in_equilibrium_with": ["the phases into which the crystal would decompose, in its place", "elemental Ge"], "adds_to_formation_energy_eV": 3.4}, "unpaired_electrons": {"+2": 0, "+1": 1, "0": 2, "-1": 1, "-2": 0, "-3": 1, "-4": 0}}, "ground_state": {"method": "r²SCAN", "program": "our DFT code", "energy_above_hull_meV_per_atom": 18, "magnetic_order": "none"}, "notes_on_the_results": {"notes": ["Charges from +2 to −4 were calculated, in a supercell of 78 atoms whose images lie 9.8 Å apart. There, at one mean-value k-point, away from Γ, VASP relaxed 65 defect structures with PBEsol, and then, with r²SCAN, the best at each charge that the defect held. A relaxation stops, often at its first step in the second functional, once it is predicted to gain under 4 meV more in the first or 8 meV in the second, and that gain is counted. One that runs out of steps may have up to 50 meV left. The size correction (after Kumagai and Oba) uses a static permittivity of 8.2 to 12.4 by axis. Of two sites it is on the one that is lowest at a charge of −4, by 2.04 eV in PBEsol. Its other charges were started only there, and on another site its levels may differ.", "Aligned by the mean electrostatic potential, HSE06's valence-band top lies 0.85 eV below r²SCAN's, and its conduction-band bottom 0.35 eV above r²SCAN's, whose gap is 3.87 eV with the supercell's settings. Unless it is said below, a deep level stays put while those edges move, so its depth changes by that edge's shift.", "The charges' crossing (−1/−4) lies 2.69 eV above the valence-band top. At the level (−3/−4) the hole is localised on a single O (one with 2 Ca and 1 Ge neighbours). Its energy is taken from the orbital that it empties, in the distorted cell with that orbital filled, since r²SCAN would spread it out, and moves with the valence-band top from r²SCAN to HSE06.", "At a charge of −4, its 6 nearest O (at first 1.87 to 2.04 Å away) move about 0.35 Å outwards. At a charge of −1, with one unpaired electron and 82% of the atoms' spin on two O, one O atom nearby moves 1.6 Å, and then has 1 O at 1.35 Å. At a charge of 0, with two unpaired electrons and 79% of the atoms' spin on three O, one O atom nearby moves 1.6 Å, and then has 1 O at 1.33 Å. At a charge of +1, with one unpaired electron and 78% of the atoms' spin on two O, one O atom nearby moves 2.3 Å, into the empty site, and then has 2 O at 1.42 Å. At a charge of +2, one O atom nearby moves 2.3 Å, into the empty site, and then has 3 O at 1.41 to 1.56 Å. At a charge of −3 the defect has the localised hole. 80% of its orbital is on one O. The O's bond to Ge, of 1.79 Å, lengthens by 0.10 Å, and its 2 bonds to Ca, of 2.12 to 2.29 Å, lengthen by 0.12 Å.", "At a charge of −2 it or the atoms near it can rearrange, but the best such structure that was found misses being stable by 0.20 eV where it comes nearest: its 6 nearest O (at first 1.87 to 2.04 Å away) move by up to 0.7 Å outwards and 0.5 Å inwards, and two O have formed a bond of 1.51 Å.", "These energies put the crystal 18 meV per atom above its competing phases of other formulas, which is within the functional's error, so it is taken as level with them, which narrows the chemical potentials' range or fixes them.", "The following capture's numbers are only for information, and aren't settled, since the energy of one of its two charges isn't. At a charge of −2 the defect can capture a hole from the valence-band top, which frees 2.54 eV. The atoms then rearrange, by 10.4 amu^½ Å in mass-weighted distance, and give 1.09 eV to phonons, so the emission peaks at 1.45 eV. Of that relaxation, 0.35 eV is the correction for the cell's size, mostly for the ions' polarisation beyond it. The motion and its forces are only those within the cell. An atom moves by 1.5 Å or more, so that distance is too long if a like site lies nearer. By the forces that set off that motion, the phonons' mean energy is 45 meV, and so the Huang–Rhys factor is 24. That makes the band 0.53 eV wide at half its height in the cold, and 0.63 eV at 300 K. The two states' parabolas cross 0.48 eV up, which is the classical barrier to capture without light. Any error in HSE06's gap passes into these energies. This capture is at the level (−1/−2), 2.54 eV above the valence-band top and 2.52 eV below the conduction-band bottom. That isn't among the levels above, since the state at a charge of −2 misses being stable by 0.20 eV where it comes nearest. In that state, its 6 nearest O (at first 1.87 to 2.04 Å away) move by up to 0.7 Å outwards and 0.5 Å inwards, and two O have formed a bond of 1.51 Å.", "The closed shell at a charge of −2 came out unstable beside a stable open one, from whose structure it wasn't started. So a lower form or spin of it may have been missed, and its energy and levels aren't settled. That charge may be the lowest in mid-gap, so the energy there isn't settled. By this method a hole also traps itself in the perfect crystal, by 0.81 eV, so no more than the rest of its depth binds it to the defect.", "These numbers aren't settled, and are only for information. The charges that came out stable are +2, +1, 0, −1, −3 and −4. With the Fermi level at the valence-band top, the formation energy came out at 10.57 eV at a charge of −2. Counted from the valence-band top, the runs put the level (−1/−3) at 2.35 eV. In mid-gap the formation energy came out at 5.13 eV.", "O₂ is taken as no richer than at 1000 K and 1 bar, and all else is at 0 K. With the Fermi level less than 1.04 eV below the conduction-band bottom its energy is below zero, so it would form until it had pushed the Fermi level back.", "The size correction reaches 3.7 eV, so the energy at a charge of −4 is less sure. The level (+2/+1) lies inside r²SCAN's own valence band, and would leave the gap if it moved with that edge to HSE06's. By this method, the last hole at a charge of +2 is bound hardly more deeply, if at all, than one that traps itself in the perfect crystal, which gains 0.81 eV with its self-interaction avoided. So it may belong or pass to the host, and that charge may not be stable. Each charge's spin was chosen at a k-point that splits degenerate levels, and in PBEsol unless another came close there, so a higher one may be the true one. At a charge of +2 it has in effect become O on Ge's site beside a vacancy of O. No barrier to that change was calculated, so a plain vacancy may persist, with other levels. Only the nearest neighbours are listed, so longer bonds may be left out. HSE06 often makes so wide a gap too narrow, by a few tenths of an eV or, in the widest, by over 2 eV, so levels may lie further from one edge or both than is given, and one just inside the true gap may be missed. The edges' error also passes into the formation energies of charged states, and of those with a shallow or localised carrier."]}, "run_times": {"this_property": ["Our DFT code, r²SCAN single point (13 atoms, 60 k-points): 5 s on 4 vCPUs (Intel Xeon).", "Our DFT code, HSE06 single point with band energies (13 atoms, 32 k-points, bands at 4 k-points): 42 s on 16 vCPUs (AMD EPYC).", "Our DFT code, r²SCAN single point with band energies (13 atoms, 135 k-points, bands at 4 k-points): 11 s on 4 vCPUs (AMD EPYC).", "Our DFT code, r²SCAN DFPT Γ-point phonons, permittivity and Born charges with their ground state (13 atoms, 60 k-points, further k-points of its own for the field's response): 46 s on 4 vCPUs (Intel Xeon 6975P-C).", "pydefect, finite-size charge corrections, 67 runs: 2 to 6 s each on 4 vCPUs, summing to 3.4 min.", "Its runs, timed or not, include those on the perfect crystal, and any on an element, but not those behind its hull of competing phases."]}}